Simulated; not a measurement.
{"property": "binding of a point defect to a dislocation", "host": "GaAs", "host_structure": "zinc-blende", "dislocation": "90° Shockley partial", "burgers_vector": "1/6⟨112⟩, 2.31 Å long", "line": "⟨110⟩", "glide_plane": "{111}", "core": "Ga core", "form": "glide set, with the double-period reconstruction", "defect": "Sb in place of As", "series": ["Substitutes for As, and its vacancy, at the 90° Shockley partial (Ga core; double period) in GaAs, by defect", "Sb in place of As at the dislocations of GaAs, by dislocation"], "definition": "The defect's energy in the perfect crystal less that at its best place found at the core, each over the same cell without it, so that a positive value means attraction. The defect is defined by the atoms added and removed, and may take any shape. The main value has the Fermi level at the middle of each method's own gap, and on each side the charge that HSE06 makes stable there, among those found. The cores' own bands keep their filling.", "cell": "A periodic cell of 576 atoms, 16.0 Å long along the line, has two straight dislocations of opposite sign, joined by a ribbon of intrinsic stacking fault. Each lies 20 Å from the nearest other, and the cell was strained to cancel its mean stress, except along the line. The two cores are chemically unlike, and can carry opposite charges, which shifts each one's electrostatic potential. One dislocation takes the defect.", "method": "Plane-wave PAW DFT in our DFT code, at 0 K, with no vibrations or spin–orbit coupling. Every run has a cutoff of 330 eV (the middle of its fade, and below the program's default for many elements), with our DFT code's larger frozen core for As, and Gaussian smearing of 0.01 eV. r²SCAN relaxed the structures, at its own lattice. The values in HSE06 and a dielectric-dependent r²SCAN hybrid (8.6% exact exchange, which is 1/ε∞ in r²SCAN) are single points on those. Each supercell's energy follows our DFT code's search for lower electronic states, magnetic ones included. The reference is a perfect supercell of 576 atoms with the same length along the line. Forces are under 0.02 eV/Å, at the k-point (¼, ¼, ¼). Charged cells have Kumagai and Oba's correction, with r²SCAN's static permittivity (a mean of 13.7), and the two cells are aligned by the potential at the atoms farthest from the cores. A charge counts only where our own test finds its carriers bound to the defect, and not spread through the cell or along a core. A carrier that only a hybrid's own relaxation would trap is missed.", "search": "At the core the learned potential PET-MAD made 64 relaxations, from unlike sites and from random leaps. At each charge of the main search another learned potential relaxed 44 starts. DFT relaxed 22 structures: the lowest of those and some sites picked for their strain or bonding, and at other charges its own lowest and some with a bond opened. The perfect crystal was searched likewise, with 3 in DFT.", "known_errors": "This kind of calculation missed its small check against measurements. In Si, r²SCAN binds neutral O 44% and neutral B 90% more strongly than measured, and neutral Au 53% more weakly, though measurements average over sites. A weaker check of sites, mostly against images of nitride alloys, passed with 9 of 10: in eight cases in GaN, AlN and diamond (four from one experiment) r²SCAN puts the solute on the observed side of the core, as its size alone would, and in GaN it picks the dislocation that gathers more Al, but not the one that gathers more Mg. Binding energies in other hosts, and the charge levels, are unchecked. In 15 repeats, a cell with 1.8 times the atoms changed r²SCAN's binding by 0.025 eV (3%) on average, and by up to 0.08 eV (20%) for a charged dopant in GaAs. In 5, a longer line changed it by 0.016 eV (1%) on average. In 29 random cases, two searches from different seeds, one twice as wide and neither with exchanges of atoms, gave main values within 0.05 eV in 25. For a vacancy and an interstitial in SiC they differed by 0.6 and 0.7 eV (19 and 66%). In 6 cases the energy at some charge differed by over 0.1 eV, so the other charges and the levels are less sure. On 67 bindings in 14 semiconductors, r²SCAN in VASP differed by 0.024 eV (2%) on average, and at most by 0.18 eV (43%), for Cu in InP. That leaves out five in which VASP ended in another spin state, and those in which it gave no value. In 58 tests of r²SCAN, PBEsol and RPBE on small cells, these settings gave forces within 0.5% of those at 600 eV with the default cores.", "charge": {"at_the_core": 0, "in_the_perfect_crystal": 0}, "binding_energy_eV": {"r²SCAN": 0.42, "HSE06": 0.41, "dielectric-dependent r²SCAN hybrid": 0.43}, "agreement": "All find attraction. They span 0.02 eV, or 5% of their mean size.", "by_charge": {"+3": {"r²SCAN at the core": "4 Ga at 2.58–2.81 Å, 1.0 μB, but not stable while the clean core is neutral, so the core itself may hold these carriers", "r²SCAN in the perfect crystal": "not calculated"}, "+2": {"r²SCAN at the core": "4 Ga at 2.58–2.81 Å, 0.0 μB, but not stable while the clean core is neutral, so the core itself may hold these carriers", "r²SCAN in the perfect crystal": "leaves holes in a band"}, "0": {"r²SCAN at the core": "4 Ga at 2.63–2.72 Å, 0.0 μB", "r²SCAN in the perfect crystal": "4 Ga at 2.59 Å, 0.0 μB", "binding_eV": {"r²SCAN": 0.42, "HSE06": 0.41}}, "−2": {"r²SCAN at the core": "changes the other dislocation's bonds, probably by passing carriers to it", "r²SCAN in the perfect crystal": "leaves electrons in a band"}}, "charge_levels": {"about": "Transitions between the charges that count, in eV above the perfect crystal's valence edge, so with no shallow, hydrogen-like ones. HSE06 has only the charges that r²SCAN makes stable in or near its gap, at the core or in the crystal. The core's are given only within the window in which the clean core stays neutral, as judged by the clean array's bands and by opening a bond to trap two carriers. Here it's narrowed by a deeper trap, which separate runs found by relaxing a guest's charged form without the guest.", "r²SCAN": {"crystal's_gap": 0.96, "in_the_perfect_crystal": "none found", "window": [0.25, 0.82], "at_the_core": "none found", "binding_eV_with_the_Fermi_level_at_the_window's_ends": [0.45, 0.42]}, "HSE06": {"crystal's_gap": 1.36, "in_the_perfect_crystal": "none found", "window": [0.48, 1.19], "at_the_core": "none found", "binding_eV_with_the_Fermi_level_at_the_window's_ends": [0.46, 0.41]}}, "by_place": {"about": "r²SCAN's binding at each unlike place that it relaxed, with the charge 0 there and in the perfect crystal. It leaves out 1 where the defect didn't hold that charge or the other dislocation changed, which may be lower.", "columns": ["x from the core's middle (Å)", "y", "the clean site's volume (% over the crystal's)", "nearest atoms", "binding (eV)"], "rows": [[-2.3, -3.5, 8.1, "4 Ga at 2.63–2.72 Å", 0.42], [1.2, -3.6, 4.9, "4 Ga at 2.59–2.69 Å", 0.3], [1.2, -3.6, 5.6, "4 Ga at 2.61–2.67 Å", 0.28], [0.7, -0.4, 2.0, "4 Ga at 2.57–2.66 Å", 0.07], [-10.5, -10.2, 0.2, "4 Ga at 2.59 Å", 0.01, "between the dislocations"], [0.5, -0.3, 2.2, "4 Ga at 2.59–2.70 Å", -0.14], [3.3, 3.0, -3.4, "4 Ga at 2.54–2.58 Å", -0.19]]}, "structures_in_r²SCAN": {"about": "Of the main states. Atoms are given in Å from the guest, with z along the line, and at the core y normal to {111}. The crystal's nearest neighbours are 2.45 Å apart. A Löwdin charge depends on its basis, and suits only a comparison of the two places.", "clean_core": {"period_ang": 8.02, "in_8.02_ang_of_line": {"rings_of_3_4_5_or_7_atoms": {"5": 4, "7": 8}, "atoms_without_their_four_usual_neighbours": {"Ga bonded to 3 As and 1 Ga": 4}}, "shortest_and_longest_bonds_ang": {"Ga–As": [2.4, 2.6], "Ga–Ga": [2.47, 2.47]}, "least_and_greatest_bond_angle_deg": [92, 136]}, "at_the_core": {"ang_from_the_core's_middle": 4.2, "side": "away from the extra half-plane (stretched)", "clean_site's_Voronoi_volume_percent_over_the_crystal's": 8.1, "clean_site's_neighbours": {"Ga": 4}, "electron's_potential_energy_at_the_clean_site_over_the_far_atoms'_eV": 0.04, "nearest_atoms": "4 Ga at 2.63–2.72 Å", "ang_off_its_site": 0.04, "host_atoms_that_moved_over_0.3_bonds": 0, "Lowdin_charge_e": 0.2, "moment_added_to_the_cell_muB": 0.0, "atoms": ["Sb 0.00 0.00 0.00", "Ga -1.45 0.71 -2.07", "Ga -1.49 0.69 2.08", "Ga -0.05 -2.65 -0.01", "Ga 2.61 0.75 -0.13", "As -0.23 -0.20 4.03", "As -1.73 3.15 -1.86", "As 3.54 -0.10 1.99", "As -0.23 -0.20 -4.05", "Ga -0.67 4.05 0.25", "As 1.11 -3.47 2.01", "As 1.11 -3.46 -2.04", "As 3.55 -0.10 -2.20", "As -2.40 -3.48 -0.01", "As -2.00 3.09 2.08", "As -3.74 -0.21 -2.03", "As -3.77 -0.24 1.99", "As 3.07 3.14 -0.40"]}, "in_the_perfect_crystal": {"nearest_atoms": "4 Ga at 2.59 Å", "ang_off_its_site": 0.0, "host_atoms_that_moved_over_0.3_bonds": 0, "Lowdin_charge_e": 0.22, "moment_added_to_the_cell_muB": 0.0, "relaxation_volume_from_the_cell's_pressure_ang3": 11.3, "atoms": ["Sb 0.00 0.00 0.00", "Ga -1.22 0.86 -2.11", "Ga -1.22 0.86 2.11", "Ga 0.00 -2.59 0.00", "Ga 2.44 0.86 0.00", "As 0.00 0.00 -4.04", "As 0.00 0.00 4.04", "As 3.51 0.00 -2.02", "As 1.17 -3.31 -2.02", "As 3.51 0.00 2.02", "As 1.17 -3.31 2.02", "As 2.34 3.31 0.00", "As -2.34 -3.31 0.00", "As -3.51 0.00 -2.02", "As -1.17 3.31 -2.02", "As -1.17 3.31 2.03", "As -3.51 0.00 2.03"]}}, "run_times": ["r²SCAN relaxation of the host alone in the dipole's cell, with a search for lower electronic states, in our DFT code (576 atoms): 49 s on one H100.", "a search of a defect's sites and shapes, with the learned potential PET-MAD, 2 runs (576 atoms): 132 to 276 s each on 16 vCPUs (AMD EPYC).", "r²SCAN relaxation of the defect in the dipole's cell, with a search for lower electronic states, in our DFT code, 22 runs (576 atoms): 46 to 157 s each on one H100.", "relaxations with a learned potential, and not DFT, 7 runs (576 atoms): 4 to 10 s each on one shared H100.", "r²SCAN relaxation of the host after the guest has left, in the dipole's cell, with a search for lower electronic states, in our DFT code, 2 runs (576 atoms): 71 s each on one H100.", "HSE06 single point of the defect in the dipole's cell, with a search for lower electronic states, in our DFT code, 3 runs (576 atoms): 101 to 112 s each on one H100.", "HSE06 single point of the host alone in the dipole's cell, with a search for lower electronic states, in our DFT code (576 atoms): 87 s on one H200.", "r²SCAN relaxation of carriers that the clean core traps, in the dipole's cell, with a search for lower electronic states, in our DFT code, 2 runs (576 atoms): 49 to 93 s each on one H200.", "HSE06 single point of carriers that the clean core traps, in the dipole's cell, with a search for lower electronic states, in our DFT code (576 atoms): 87 s on one H200.", "dielectric-dependent r²SCAN hybrid single point of the defect in the dipole's cell, with a search for lower electronic states, in our DFT code (576 atoms): 130 s on one H100.", "dielectric-dependent r²SCAN hybrid single point of the host alone in the dipole's cell, with a search for lower electronic states, in our DFT code (576 atoms): 120 s on one H200.", "r²SCAN relaxation of the host alone in the perfect supercell, with a search for lower electronic states, in our DFT code (576 atoms): 41 s on one H100.", "r²SCAN relaxation of the defect in the perfect supercell, with a search for lower electronic states, in our DFT code, 3 runs (576 atoms): 44 to 60 s each on one H100.", "HSE06 single point of the defect in the perfect supercell, with a search for lower electronic states, in our DFT code (576 atoms): 100 s on one H100.", "HSE06 single point of the host alone in the perfect supercell, with a search for lower electronic states, in our DFT code (576 atoms): 87 s on one H200.", "dielectric-dependent r²SCAN hybrid single point of the defect in the perfect supercell, with a search for lower electronic states, in our DFT code (576 atoms): 124 s on one H100.", "dielectric-dependent r²SCAN hybrid single point of the host alone in the perfect supercell, with a search for lower electronic states, in our DFT code (576 atoms): 114 s on one H200."]}